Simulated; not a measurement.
{"formula": "Rb2Al2Sb3", "space_group": "C2/m", "property": "electric field gradients and quadrupole couplings", "method": {"name": "r²SCAN+rVV10", "program": "dft", "known_error": "In our tests on 74 crystals, 83 quadrupole couplings of various elements lay typically 10% from the measured ones, and within 25% four times in five, though small ones can be far off."}, "notes": ["The gradients are for atoms at rest. Vzz is the tensor's principal value of largest size. A coupling is the size of eQVzz/h, for the isotope's tabulated quadrupole moment Q (Stone, IAEA, INDC(NDS)-0833, 2021). A site's number counts its element's sites in the structure's order.", "Spin–orbit coupling is left out, which can move the gradients at and beside Sb. In our tests it moved some heavy elements' by next to nothing, and Bi's in Bi₂Se₃ by over half."], "structure": {"cell": {"a": 19.373, "b": 4.554, "c": 13.073, "beta": 124.67}, "sites": [["Rb", "4i", 0.1254, 0, 0.4792], ["Rb", "4i", 0.235, 0, 0.8454], ["Al", "4i", 0.0772, 0, 0.1362], ["Al", "4i", 0.4794, 0, 0.2089], ["Sb", "4i", 0.0894, 0, 0.9376], ["Sb", "4i", 0.3605, 0, 0.7265], ["Sb", "4i", 0.4357, 0, 0.3709]], "relaxed_in": "r²SCAN+rVV10", "starting_structure": "a calculated one from the Alexandria database"}, "values": {"sites": {"Rb1": {"Vzz_1e21_V_per_m2": -2.55, "asymmetry": 0.33, "isotope": "87Rb", "quadrupole_coupling_size_MHz": 8.24, "highest_NQR_line_MHz": 4.2}, "Rb2": {"Vzz_1e21_V_per_m2": -4.2, "asymmetry": 0.1, "isotope": "87Rb", "quadrupole_coupling_size_MHz": 13.6, "highest_NQR_line_MHz": 6.79}, "Al1": {"Vzz_1e21_V_per_m2": 1.1, "asymmetry": 0.44, "isotope": "27Al", "quadrupole_coupling_size_MHz": 3.92, "highest_NQR_line_MHz": 1.13}, "Al2": {"Vzz_1e21_V_per_m2": 1.13, "asymmetry": 0.74, "isotope": "27Al", "quadrupole_coupling_size_MHz": 4.01, "highest_NQR_line_MHz": 1.11}, "Sb1": {"Vzz_1e21_V_per_m2": -9.41, "asymmetry": 0.49, "Vzz_axis": "at 79° to its shortest bond (to Al)", "isotope": "121Sb", "quadrupole_coupling_size_MHz": 124, "highest_NQR_line_MHz": 35.5}, "Sb2": {"Vzz_1e21_V_per_m2": 12.1, "asymmetry": 0.65, "Vzz_axis": "along b", "isotope": "121Sb", "quadrupole_coupling_size_MHz": 160, "highest_NQR_line_MHz": 44.7}, "Sb3": {"Vzz_1e21_V_per_m2": 34.0, "asymmetry": 0.45, "Vzz_axis": "towards a neighbouring Sb", "isotope": "121Sb", "quadrupole_coupling_size_MHz": 446, "highest_NQR_line_MHz": 129}}}, "ground_state": {"method": "r²SCAN+rVV10", "program": "dft", "energy_above_hull_meV_per_atom": 56, "magnetic_order": "none"}, "notes_on_the_results": {"notes": ["By Löwdin's projections, Sb1's p orbital along the axis of Vzz holds 1.37 electrons, and the two across it 1.21 each on average; Sb2's p orbital along the axis of Vzz holds 1.16 electrons, and the two across it 1.38 each on average; Sb3's p orbital along the axis of Vzz holds 0.99 electrons, and the two across it 1.46 each on average. These counts move charge from anions to cations, so they compare only between sites with like neighbours, and to about 0.03 electron. In our tests such counts followed large changes of a gradient, but not always those of about 10%.", "At Rb1, Rb2, Al1 and Al2, a coarser mesh of k-points may change the gradient by up to a quarter, or by 0.04 × 10²¹ V/m² where it is small."]}, "run_times": {"this_property": ["r²SCAN+rVV10 single point with electric field gradients, 2 runs (14 atoms): 27 s (225 k-points) and 33 s (400 k-points) on 16 vCPUs (Intel Xeon).", "r²SCAN+rVV10 single point (14 atoms, 225 k-points): 40 s on 16 vCPUs (Intel Xeon).", "Together these used 27 vCPU-minutes."]}}